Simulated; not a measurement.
{"material": "amorphous SiO₂/largely crystalline HfO₂ with an oxide layer of 50% Hg and 50% Yb", "family": "dipole layers between amorphous silica and largely crystalline hafnia", "design": {"dopant": "Yb", "codopant": "Hg", "share": 50}, "added_cations_1e14_per_cm2": {"Hg": 3.63, "Yb": 3.63}, "method": "Learned potentials made this structure. NEP89 quenched the two films, and PET-MAD relaxed them, and then, with every mass set to 25 u, melted the middle of the stack at 5000 K, held it at 3200 K for 4.5 ps, cooled it to 1400 K in 9 ps and then to 100 K, and relaxed it. r²SCAN in VASP at 420 eV (PAW, Γ point, dipole correction) then relaxed it for up to 12 steps, towards 0.12 eV/Å. Atoms tagged 0 stayed where the potentials put them, and those tagged 2 moved as one body. A threshold shift is the vacuum step of a blank, which is the same stack with a layer of HfO₂, less this stack's. The learned potential is poor for open 4f shells, so it melted Lu in place of Yb, and only the DFT relaxation tells the two apart. There Yb is trivalent, with its 4f electrons held in the core, so their levels are left out of the gap. Our DFT code has no PAW file of Eu, Gd or Yb with 4f in the core, so VASP calculated these cells. The undoped ones are our DFT code's.", "check_against_measurements": "This method missed its check: for six elements, differences between mean shifts were 0.32 V off, where 0.25 was allowed and predicting no change gives 0.44. That supports a large change's direction, and not its size. The other quantities are unchecked. No measured shift was compared for Hg. No measured shift was compared for Yb.", "limits": "There is no silicon channel, gate metal or fixed charge, and the layer was put at the interface by hand. The potentials have no explicit long-range electrostatics. PET-MAD's energies favour large dipoles more than r²SCAN's do, so it probably exaggerates differences between layers. The slab's free faces can set its gap. The melt's height is fixed by an assumed volume for each oxide, which the added thickness mostly repeats.", "note": "This is one small glass. Its step scatters from glass to glass by 0.6 to 1.2 V, depending on the layer, so only the mean of many is a prediction. A state's shares are of its weight inside VASP's PAW spheres, and another division would give other shares.", "zero_of_the_shifts": "The blank only adds HfO₂ to HfO₂, which should shift nothing, yet its vacuum step lies 0.26 ± 0.05 V from that of the stack with no layer, for an unknown cause. So the zero of these shifts is unsure by about that much, and those from the blank were mostly more negative than the measured ones.", "left_out_of_the_mean_because": "the gap was under 0.2 eV", "r2SCAN": {"vacuum_step_hafnia_less_silica_eV": -1.123, "slab_gap_eV": 0.175, "highest_filled_state_shares": {"Si": 0.0, "O": 0.92, "Hf": 0.05, "Yb": 0.02, "Hg": 0.01}, "lowest_empty_state_shares": {"Si": 0.0, "O": 0.58, "Hf": 0.03, "Yb": 0.01, "Hg": 0.38}, "threshold_shift_V": -0.477, "largest_force_left_eV_per_angstrom": 0.58, "dopants": {"Hg": {"effective_coordination_number": 2.75, "oxygen_bond_angstrom": 2.203, "share_of_its_oxygens_on_Si": 0.45, "share_of_its_oxygens_on_Hf": 0.55}, "Yb": {"effective_coordination_number": 5.67, "oxygen_bond_angstrom": 2.222, "share_of_its_oxygens_on_Si": 0.2, "share_of_its_oxygens_on_Hf": 0.8}}, "Si_O_Si_bridges": 45, "oxygens_on_one_Si": 6, "O_O_bonds": 0}, "structure_from_the_learned_potentials": {"cell_angstrom": [10.5, 10.5, 29.0], "elements": "Si Si Si Si O Si O O O O O O O O Si O Si O O O O Si Si O Si O Si Si O Si O Si O O Si O O Si Si O Si O O O Si O Si O O O O O O O O Si O O O Si O O O O O O Si O O O Si O O O O Hf Hf Hf O O Hf O Hf O Hf O O Hf O O Hf Hf O O Hf Hf O O Hf Hf O O O O Hf O O Hf O Hf O O Hf O O O O O O O Hf O O O O Hf Hf O O O O O Hf Hf O O O O O O O O Hf Hf O O Yb O O Hg Hg Yb O O Hg Yb Yb O O O Hg O", "tags": "101101010100101010011001100100000010100100011100110111110010110101011110122222222111122111122121111111221112212121212212111211212211122212122222111111111111111111", "positions_angstrom": [[5.311, 1.116, 11.091], [0.029, 0.477, 6.262], [3.007, 0.331, 12.567], [1.322, 1.164, 9.932], [0.359, 4.674, 5.623], [9.542, 2.784, 11.054], [9.82, 3.483, 7.645], [9.233, 1.288, 11.628], [0.684, 6.24, 7.833], [6.789, 0.634, 11.513], [0.181, 1.954, 5.611], [3.672, 9.9, 7.914], [9.919, 7.615, 10.01], [10.15, 7.222, 5.634], [4.512, 3.863, 9.602], [7.643, 7.976, 5.712], [10.308, 6.207, 9.223], [6.54, 6.491, 7.51], [8.519, 3.264, 5.342], [4.777, 10.436, 10.127], [0.846, 8.379, 12.0], [5.299, 6.483, 8.522], [2.772, 0.63, 7.313], [2.248, 0.654, 13.952], [8.267, 0.108, 11.166], [7.267, 3.893, 7.564], [9.726, 9.904, 8.783], [2.054, 5.128, 11.279], [4.418, 3.445, 8.014], [9.18, 8.419, 6.139], [9.658, 9.838, 5.463], [4.358, 3.107, 6.443], [4.987, 6.878, 5.431], [2.139, 1.494, 8.541], [8.627, 7.128, 14.058], [1.559, 10.446, 6.471], [3.208, 9.189, 12.497], [0.732, 6.16, 6.203], [6.57, 6.749, 5.922], [5.162, 7.977, 9.173], [3.713, 6.039, 6.094], [9.44, 8.628, 7.758], [3.912, 6.239, 7.698], [5.202, 2.588, 10.39], [4.116, 9.216, 9.309], [2.778, 6.602, 11.573], [8.556, 4.02, 8.519], [9.779, 0.637, 7.707], [4.463, 1.068, 12.493], [9.13, 6.886, 12.488], [2.232, 6.563, 5.701], [0.454, 2.479, 10.249], [5.41, 5.253, 9.592], [8.855, 9.302, 11.927], [8.452, 3.154, 9.868], [9.801, 8.02, 11.586], [7.074, 5.351, 5.271], [8.817, 5.601, 8.842], [9.502, 3.803, 12.234], [9.993, 3.36, 6.034], [0.755, 5.434, 10.288], [2.226, 0.842, 11.234], [3.708, 4.437, 5.746], [0.51, 10.23, 9.71], [3.584, 1.677, 6.354], [1.65, 4.539, 12.693], [7.146, 3.866, 5.94], [3.126, 4.237, 10.371], [2.767, 8.657, 10.013], [8.358, 10.17, 9.609], [2.402, 8.162, 11.517], [5.812, 2.971, 5.71], [0.776, 0.136, 16.423], [0.805, 6.621, 23.676], [7.808, 6.62, 23.669], [4.308, 0.002, 22.198], [6.057, 2.666, 23.299], [7.807, 0.004, 22.2], [6.057, 4.137, 21.906], [9.56, 6.665, 21.713], [9.556, 2.666, 23.305], [7.892, 2.819, 19.7], [4.344, 9.453, 18.342], [4.283, 2.828, 16.275], [0.862, 9.525, 18.292], [6.059, 6.664, 21.713], [9.558, 4.137, 21.914], [4.255, 4.011, 18.023], [2.311, 2.873, 17.845], [6.046, 5.356, 17.961], [9.402, 1.543, 16.37], [7.808, 5.252, 22.195], [7.803, 3.814, 23.726], [4.334, 8.022, 19.798], [0.808, 5.254, 22.201], [7.783, 4.137, 18.138], [2.714, 0.35, 18.084], [0.81, 8.01, 19.772], [0.855, 4.309, 18.22], [2.507, 1.69, 19.611], [0.833, 5.504, 19.981], [9.76, 8.241, 17.79], [2.554, 1.417, 21.716], [2.556, 9.39, 21.915], [9.606, 1.704, 19.67], [0.867, 0.235, 20.021], [5.995, 0.35, 18.125], [0.805, 0.004, 22.201], [6.059, 1.414, 21.715], [6.056, 6.78, 19.475], [2.554, 6.668, 21.717], [6.054, 2.895, 18.093], [4.307, 5.252, 22.197], [5.947, 8.239, 17.856], [4.309, 6.619, 23.671], [0.842, 4.784, 16.175], [9.556, 9.388, 21.909], [4.308, 3.812, 23.724], [4.337, 0.241, 20.078], [6.058, 9.386, 21.909], [6.08, 1.614, 19.677], [7.762, 0.299, 20.092], [7.745, 5.473, 20.042], [0.807, 1.371, 23.676], [9.807, 2.891, 17.916], [9.539, 6.897, 19.56], [2.557, 2.666, 23.301], [2.572, 8.331, 17.967], [7.806, 9.062, 23.726], [0.804, 9.064, 23.727], [7.827, 7.96, 19.646], [9.444, 5.446, 18.124], [2.61, 6.87, 19.554], [2.556, 7.916, 23.303], [4.308, 9.061, 23.725], [0.808, 3.814, 23.729], [2.69, 5.439, 18.099], [7.808, 1.371, 23.675], [4.349, 5.516, 20.056], [4.306, 1.37, 23.67], [2.557, 4.138, 21.912], [9.557, 1.417, 21.719], [6.058, 7.914, 23.299], [9.556, 7.915, 23.299], [4.518, 10.296, 16.041], [4.208, 2.802, 19.676], [7.806, 9.503, 18.133], [9.017, 5.716, 14.738], [7.092, 7.609, 14.19], [5.801, 8.87, 15.157], [3.731, 6.539, 15.125], [6.104, 1.608, 16.351], [9.557, 0.349, 18.206], [10.419, 2.248, 14.865], [0.091, 6.75, 16.259], [2.683, 1.295, 16.096], [10.491, 4.203, 14.034], [7.86, 0.25, 16.1], [7.849, 2.956, 16.366], [0.824, 2.826, 19.902], [0.381, 9.946, 14.283], [9.691, 8.246, 14.719]]}, "structure_after_r2SCAN": {"cell_angstrom": [10.5, 10.5, 29.0], "elements": "Si Si Si Si O Si O O O O O O O O Si O Si O O O O Si Si O Si O Si Si O Si O Si O O Si O O Si Si O Si O O O Si O Si O O O O O O O O Si O O O Si O O O O O O Si O O O Si O O O O Hf Hf Hf O O Hf O Hf O Hf O O Hf O O Hf Hf O O Hf Hf O O Hf Hf O O O O Hf O O Hf O Hf O O Hf O O O O O O O Hf O O O O Hf Hf O O O O O Hf Hf O O O O O O O O Hf Hf O O Yb O O Hg Hg Yb O O Hg Yb Yb O O O Hg O", "tags": "101101010100101010011001100100000010100100011100110111110010110101011110122222222111122111122121111111221112212121212212111211212211122212122222111111111111111111", "positions_angstrom": [[5.381, 1.106, 11.051], [0.029, 0.477, 6.262], [3.103, 0.259, 12.503], [1.344, 1.126, 9.924], [0.359, 4.674, 5.623], [9.588, 2.721, 11.049], [9.82, 3.483, 7.645], [9.29, 1.214, 11.602], [0.684, 6.24, 7.833], [6.839, 0.619, 11.544], [0.181, 1.954, 5.611], [3.672, 9.9, 7.914], [9.963, 7.599, 10.004], [10.15, 7.222, 5.634], [4.553, 3.849, 9.581], [7.643, 7.976, 5.712], [10.317, 6.193, 9.204], [6.54, 6.491, 7.51], [8.519, 3.264, 5.342], [4.841, 10.421, 10.105], [0.908, 8.362, 11.993], [5.299, 6.483, 8.522], [2.772, 0.63, 7.313], [2.411, 0.537, 13.924], [8.295, 0.046, 11.179], [7.267, 3.893, 7.564], [9.726, 9.904, 8.783], [2.101, 5.107, 11.187], [4.418, 3.445, 8.014], [9.18, 8.419, 6.139], [9.658, 9.838, 5.463], [4.358, 3.107, 6.443], [4.987, 6.878, 5.431], [2.139, 1.494, 8.541], [8.742, 7.017, 14.024], [1.559, 10.446, 6.471], [3.303, 9.109, 12.462], [0.732, 6.16, 6.203], [6.57, 6.749, 5.922], [5.181, 7.972, 9.178], [3.713, 6.039, 6.094], [9.44, 8.628, 7.758], [3.912, 6.239, 7.698], [5.255, 2.574, 10.365], [4.152, 9.218, 9.283], [2.823, 6.576, 11.482], [8.556, 4.02, 8.519], [9.779, 0.637, 7.707], [4.518, 1.04, 12.44], [9.28, 6.802, 12.487], [2.232, 6.563, 5.701], [0.5, 2.452, 10.257], [5.422, 5.25, 9.589], [8.876, 9.23, 11.943], [8.501, 3.177, 9.9], [9.864, 7.982, 11.572], [7.074, 5.351, 5.271], [8.817, 5.601, 8.842], [9.618, 3.652, 12.32], [9.993, 3.36, 6.034], [0.766, 5.396, 10.261], [2.251, 0.76, 11.224], [3.708, 4.437, 5.746], [0.507, 10.211, 9.715], [3.584, 1.677, 6.354], [1.724, 4.543, 12.627], [7.146, 3.866, 5.94], [3.146, 4.18, 10.328], [2.784, 8.683, 9.978], [8.359, 10.129, 9.623], [2.45, 8.131, 11.454], [5.812, 2.971, 5.71], [1.233, 0.03, 16.304], [1.345, 6.605, 23.498], [8.348, 6.604, 23.491], [4.848, -0.014, 22.02], [6.597, 2.65, 23.121], [8.348, -0.012, 22.022], [6.597, 4.121, 21.728], [10.1, 6.649, 21.535], [10.097, 2.65, 23.127], [8.411, 2.815, 19.524], [4.896, 9.512, 18.21], [4.79, 2.748, 16.12], [1.302, 9.574, 18.169], [6.599, 6.648, 21.535], [10.098, 4.121, 21.737], [4.787, 3.951, 17.817], [2.781, 2.833, 17.648], [6.554, 5.35, 17.811], [9.901, 1.525, 16.295], [8.348, 5.236, 22.018], [8.344, 3.798, 23.548], [4.783, 8.03, 19.591], [1.348, 5.238, 22.023], [8.292, 4.145, 17.988], [3.185, 0.284, 17.956], [1.412, 8.004, 19.549], [1.37, 4.277, 18.114], [3.017, 1.672, 19.464], [1.38, 5.499, 19.789], [10.255, 8.248, 17.672], [3.094, 1.401, 21.538], [3.096, 9.374, 21.737], [10.126, 1.724, 19.548], [1.369, 0.258, 19.858], [6.501, 0.362, 17.938], [1.346, -0.012, 22.024], [6.599, 1.398, 21.538], [6.57, 6.773, 19.311], [3.094, 6.652, 21.54], [6.592, 2.899, 17.912], [4.848, 5.236, 22.019], [6.459, 8.242, 17.739], [4.849, 6.603, 23.493], [1.277, 4.814, 15.999], [10.096, 9.372, 21.732], [4.848, 3.796, 23.546], [4.888, 0.246, 19.896], [6.598, 9.37, 21.731], [6.613, 1.617, 19.518], [8.267, 0.301, 19.897], [8.288, 5.468, 19.832], [1.347, 1.355, 23.498], [10.327, 2.908, 17.784], [10.063, 6.888, 19.407], [3.097, 2.65, 23.124], [3.11, 8.269, 17.692], [8.346, 9.046, 23.548], [1.344, 9.048, 23.549], [8.353, 7.928, 19.487], [9.997, 5.458, 17.952], [3.155, 6.792, 19.424], [3.096, 7.9, 23.125], [4.848, 9.045, 23.547], [1.348, 3.798, 23.551], [3.216, 5.416, 17.871], [8.348, 1.355, 23.497], [4.864, 5.532, 19.877], [4.847, 1.354, 23.492], [3.098, 4.122, 21.734], [10.097, 1.401, 21.541], [6.598, 7.898, 23.121], [10.096, 7.899, 23.121], [4.929, 10.233, 15.932], [4.711, 2.775, 19.45], [8.302, 9.492, 17.996], [9.214, 5.656, 14.782], [7.153, 7.348, 14.083], [6.122, 8.809, 15.028], [2.948, 7.401, 15.632], [6.659, 1.628, 16.169], [10.07, 0.353, 18.088], [10.978, 2.215, 14.843], [0.34, 6.705, 16.052], [3.095, 1.258, 15.954], [10.696, 4.138, 14.008], [8.396, 0.259, 15.969], [8.393, 2.968, 16.203], [1.363, 2.837, 19.739], [0.554, 9.822, 14.217], [9.707, 8.202, 14.723]]}, "run_times": ["melt and quench of 2 cells with the learned potential PET-MAD, 64 runs (162 atoms): 2,066 to 5,110 s each on 4 vCPUs (AMD EPYC, Intel Xeon).", "r²SCAN relaxation in VASP, 114 runs (162 atoms): 1,235 to 19,064 s each on 16 vCPUs (AMD EPYC, Intel Xeon).", "HSE06 single point in VASP, 3 runs (162 atoms): 1,603 to 1,974 s each on 16 vCPUs (AMD EPYC)."]}